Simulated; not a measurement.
{"formula": "Sr3Fe2GaO9", "space_group": "P-3m1", "property": "plasma frequency and Fermi velocity", "method": {"name": "r²SCAN+U (U = 2.5 eV on Fe)", "program": "The DFT code and BoltzTraP2 26.3.1", "known_error": "In our tests on 28 metals, its plasma frequencies missed the measured ones by 13% in the median and were mostly too high, most of all in the magnets Fe and FeSn, at 1.7 and 2.6 times the measured."}, "notes": ["BoltzTraP2 interpolated the bands from 885 irreducible k-points. The sums over the Fermi surface are at 300 K, without spin–orbit coupling. The plasma frequency is Drude's, unscreened. All electrons are taken to have one mean free path λ, which isn't calculated. Correlations that make electrons heavier are left out.", "These figures depend on the U, and this method can leave a real Mott insulator metallic.", "These are the figures of the magnetic order that is given, and can change much with that order.", "The remaining notes are on the crystal's structure and ground state.", "r²SCAN+U can choose the wrong magnetic order, or give one to a crystal that really has none."], "caution": "The crystal's structure or ground state is in some doubt; see the notes after the results.", "values": {"plasma_frequency_eV": 1.77, "rms_fermi_velocity_1e5_m_per_s": 2.32, "resistivity_times_mean_free_path_1e-16_ohm_m2": 42.7, "lowest_plasma_frequency_eV": 1.48, "highest_plasma_frequency_eV": 1.9, "resistivity_times_mean_free_path_along_best_axis_1e-16_ohm_m2": 38.1, "resistivity_times_mean_free_path_along_worst_axis_1e-16_ohm_m2": 56.4, "spin_polarisation_of_current_percent": 78}, "structure": {"cell": {"a": 5.437, "c": 6.669}, "sites": [["Sr", "1a", 0, 0, 0], ["Sr", "2d", "1/3", "2/3", 0.3322], ["Fe", "2d", "1/3", "2/3", 0.8307], ["Ga", "1b", 0, 0, 0.5], ["O", "3e", 0.5, 0, 0], ["O", "6i", 0.1689, 0.8311, 0.6712]], "relaxed_in": "r²SCAN+U (U = 2.5 eV on Fe)", "starting_structure": "a calculated one from the Alexandria database"}, "ground_state": {"method": "r²SCAN+U", "program": "dft", "energy_above_hull_meV_per_atom": 40, "magnetic_order": "ferromagnetic"}, "notes_on_the_results": {"notes": ["The plasma frequency is 1.90 eV in the ab plane and 1.48 along c, with a root mean square of 1.77.", "The resistivity times λ is 38.1 × 10⁻¹⁶ Ω m² in the ab plane and 56.4 along c, with a harmonic mean of 42.7.", "The mean plasma frequency is 1.67 eV for the majority spin and 0.59 eV for the minority spin, which add in squares. In these sums the two spins have 0.14 and 0.11 states per eV and atom, with root-mean-square velocities of 2.92 and 1.16 × 10⁵ m/s. With one relaxation time, the current's spin polarisation is 78%, in favour of the majority spin.", "The remaining notes are on the crystal's structure and ground state.", "The crystal comes out as a metal with its U, which suits insulators: a U favours moments, and an order of charges or orbitals that would open a gap can be missed."]}, "run_times": {"this_property": ["r²SCAN+U single point with band energies, 8 runs (15 atoms, 486 k-points, spin-polarised): from 18 s (bands at 60 k-points) to 31 s (bands at 442 k-points) on 16 vCPUs (AMD EPYC), summing to 3.5 min.", "BoltzTraP2, band interpolation and Boltzmann transport, 4 runs (15 atoms, 10 bands): from 3 s (60 irreducible k-points) to 8 s (885 irreducible k-points) on 4 vCPUs (AMD EPYC), summing to 19 s.", "Together these used 58 vCPU-minutes."]}}